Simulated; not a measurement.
{"formula": "WCoP", "space_group": "Pnma", "property": "surface energy and work function", "of": {"face": "(2 1 0)", "termination": "P, with W at 0.23 Å beneath it as cut"}, "method": {"name": "r²SCAN on a slab", "program": "dft", "known_error": "In our r²SCAN tests, work functions were 0.2 eV too low on average and up to 0.7 (37 faces of 16 crystals), and five elements' mean surface energies within 21% of measurement; compounds' are untested."}, "notes": ["The slab has no spin, so any moment that Co would take up at the face is left out.", "The surface stress is rough: in our test on one face of a metal, it went from 0.8 to 1.9 N/m with the mesh and the thickness.", "The slab is bare and stoichiometric. A learned potential (PET-OMat) chose its cut and starting positions, from which r²SCAN relaxed it. A reconstruction may have been missed, and no other thickness was tried.", "The values leave out spin–orbit coupling.", "The remaining notes are on the crystal's structure and ground state.", "r²SCAN puts the magnetic metals Cr, Fe and Co too low in energy beside many of their compounds, so one that has been made can seem unstable, most of all where that element is among its competing phases."], "structure": {"cell": {"a": 5.751, "b": 3.732, "c": 6.679}, "sites": [["W", "4c", 0.0333, 0.25, 0.1682], ["Co", "4c", 0.1396, 0.25, 0.569], ["P", "4c", 0.2681, 0.25, 0.8786]], "relaxed_in": "r²SCAN", "starting_structure": "a calculated one from the Materials Project", "slab": {"atoms": 60, "thickness_A": 11.4, "surface_cell": {"a": 6.68, "b": 9.42, "gamma": 90.0}}}, "values": {"surface_energy_J_per_m2": 2.02, "work_function_eV": 4.62, "tensile_surface_stress_averaged_over_directions_N_per_m": 3.8, "outer_atoms_move_out_from_slab_middle_A": {"P": 0.03}}, "ground_state": {"method": "r²SCAN", "program": "dft", "energy_above_hull_meV_per_atom": 7, "magnetic_order": "none"}, "notes_on_the_results": {"notes": ["The cut breaks 19.1 W–Co (2.73 to 2.76 Å), 12.7 Co–P (2.16 to 2.32 Å), 12.7 W–P (2.57 to 2.60 Å), 9.5 W–W (2.95 to 3.08 Å) and 3.2 Co–Co (2.63 Å) bonds per nm², for the two new faces together."]}, "run_times": {"this_property": ["The learned potential PET-OMat, first guess at the structure, which DFT may not use (12 atoms): 11 s on 4 vCPUs (AMD EPYC).", "The learned potential PET-OMat, screening and relaxations of candidate slabs, 3 runs (at most 112 atoms): from 46 s (1 face) to 3.0 min (13 faces) on 16 vCPUs (Intel Xeon), summing to 4.8 min.", "r²SCAN relaxation in a fixed cell, 3 runs (cell with vacuum): from 50 s (24 atoms, 70 k-points, 6 steps) to 3.2 min (60 atoms, 24 k-points, 7 steps) on 16 vCPUs (Intel Xeon), summing to 6.8 min.", "r²SCAN single point, 6 runs: from 25 s (24 atoms, 150 k-points, cell with vacuum) to 1.7 min (60 atoms, 54 k-points, cell with vacuum) on 16 vCPUs, summing to 4.9 min.", "Together these used 4.4 vCPU-hours.", "These runs were for 3 cuts of its faces together."]}}